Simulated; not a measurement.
{"formula": "MoO2", "space_group": "P4_2/mnm", "property": "barrier to an atom's migration", "of": {"atom": "O", "mechanism": "vacancy", "path": "the easiest that leads in all three directions"}, "method": {"name": "r²SCAN+U (U = 2.7 eV on Mo) in a supercell, on paths from nudged elastic bands in the learned potential PET-OMat", "program": "The DFT code, with UPET 0.3.1 and ASE 3.30 for the paths"}, "notes": ["The barrier is the least energy, above the lowest form of one isolated vacancy, at which the hops that were found join into one network in three directions. The energy to make the vacancy, its binding to other defects, and zero-point motion are left out.", "The supercell has 72 atoms and repeats every 9.3 Å, with the crystal's lattice held. The vacancy is neutral, since the crystal comes out as a metal. If the real one has a gap, its vacancy may be charged, and have another barrier.", "The potential's own values and the size corrections come from structures that the learned potential PET-OMat relaxed and DFT didn't. The potential was trained on PBE.", "Each energy has its own size correction, for the strain between the defect and its periodic copies, which the potential finds in a cell of 288 atoms.", "The limiting hop is that of DFT's path, and needn't be the one that sets the potential's own barrier.", "Fixed settings of the search for hops, unless a run says otherwise: BFGS relaxes the defect's forms to 0.015 eV/Å or for 150 steps, whichever comes first. A band starts with 5 to 9 images between its ends, and has springs of 1 eV/Å² and the improved tangent. FIRE moves it to 0.3 eV/Å or for 25 steps, and then, with its top image climbing and looser limits for the others, to 0.04 eV/Å or for 80 steps. A band that passes a resting place is split there. A top image that hasn't settled is then moved on its own, by BFGS. A hop is given up if its ends relax to other places, if over 0.12 eV/Å is left on its top image, or if an atom jumps over 2.2 Å between images. In a larger cell BFGS relaxes each form and saddle to 0.01 eV/Å or for 110 steps, with a saddle kept from moving along its band. Any band still running 120 minutes into the search is stopped, and so is any relaxation at 180 minutes.", "Fixed settings of DFT's correction of a hop: it takes up to 10 quasi-Newton steps, which start from the potential's force constants and move no atom over 0.2 Å. They end once the next is predicted to change the energy by under 0.02 eV, or 0.06 after the last that is allowed, and that change is added. A saddle whose first forces reach 0.15 eV/Å (rms) is also tested by a step off it.", "The remaining notes are on the crystal's structure and ground state.", "r²SCAN+U can choose the wrong magnetic order, or give one to a crystal that really has none."], "caution": "Some of these results are doubtful; see the notes after them.", "values": {"barrier_in_all_three_directions_eV": 1.18, "hops_calculated_in_DFT": [{"between": "two O sites", "length_Å": 2.87, "saddle_above_the_lowest_form_eV": 1.16}, {"between": "two O sites", "length_Å": 2.87, "saddle_above_the_lowest_form_eV": 1.18}], "neighbours_of_the_moving_atom": {"at_the_limiting_saddle": "2 Mo at 1.87 to 2.15 Å and 5 O at 2.58 to 2.81 Å", "nearest_other_atom_there": "Mo at 2.86 Å", "nearest_Mo_there_had_they_not_moved": "1.68 to 2.25 Å", "nearest_Mo_when_it_is_on_its_lattice_site": "3 at 2.00 to 2.06 Å"}, "size_correction_in_the_barrier_eV": -0.01, "by_the_learned_potential_alone": {"barrier_in_all_three_directions_eV": 1.5, "energies_along_the_limiting_hop_without_size_correction_eV": [0.0, 0.51, 0.97, 1.5, 1.22, 0.46, 0.0], "limiting_hop_bows_by_Å": 0.3}}, "structure": {"cell": {"a": 4.655, "c": 3.201}, "sites": [["Mo", "2a", 0, 0, 0], ["O", "4f", 0.3033, 0.3033, 0]], "relaxed_in": "r²SCAN+U (U = 2.7 eV on Mo)", "starting_structure": "a calculated one from the Materials Project"}, "ground_state": {"method": "r²SCAN+U", "program": "dft", "energy_above_hull_meV_per_atom": 0, "magnetic_order": "ferromagnetic"}, "notes_on_the_results": {"notes": ["The supercell's net moment is 50.0 μB with the vacancy at rest, and 50.0 at the saddle. Each was started from one pattern of spins, and other states of the spins or orbitals, which weren't searched, could shift the barrier. With a U and so small a gap there are many such states, so the two cells may have ended in unlike ones.", "On the potential's vacancy and saddle, r²SCAN+U found forces of 0.27 eV/Å (rms). Relaxing them in r²SCAN+U moved atoms by up to 0.11 Å. That took 1 step for the vacancy and 2 steps for the saddle.", "The easiest path, which crosses the crystal in the ac plane, takes 1.16 eV, by a calculation that rests partly on structures which only the potential relaxed.", "To the potential this lattice is squeezed, with a mean pressure of 8.1 GPa, which can shift its own values. PET-OMat learned the oxides and fluorides of Mo with a Hubbard U. PET-OMat takes no spins as input, and learned mostly from parallel ones.", "In the supercell the potential has 1.50 eV for the saddle that limits its own easiest path, and on the same structures, with no atom moved, a second potential, MACE-MPA-0, has 1.27 eV.", "The search follows a limited number of forms and hops, and can miss a lower path. Of 8 candidate hops, 3 were followed to a saddle.", "The remaining notes are on the crystal's structure and ground state.", "The crystal's relaxation moved far from the starting structure.", "The crystal's relaxation began in space group P2_1/c with 12 atoms in the primitive cell, and ended within 0.03 Å of the higher symmetry of space group P4_2/mnm.", "One compound that might be among its lowest competing phases, Mo₄O₁₁ (from the Materials Project, space group Pna2_1, with 60 atoms in its primitive cell), went uncalculated, so the energy above the hull may be too low.", "Learned potentials relaxed some other structures of this formula and put them higher, and DFT didn't calculate them, so one may still be lower.", "The crystal comes out as a metal with its U, which suits insulators: a U favours moments, and an order of charges or orbitals that would open a gap can be missed.", "A U works against bonds between atoms of Mo or W, and favours moments in their place: in our tests with r²SCAN, it removed the pairs of MoO₂'s measured structure, and took the real La₂Mo₂O₇ from 9 to 67 meV per atom above the hull. Here such atoms have moments and lie near enough to bond, so those moments, the structure and any gap may be false, and the crystal may seem more stable than it is."]}, "run_times": {"this_property": ["The learned potential PET-OMat, relaxations and nudged elastic bands for a vacancy's hops (71 atoms, at least 3 paths, minima and saddles relaxed again with 287 atoms): 2.5 min on 16 vCPUs (AMD EPYC).", "The learned potential PET-OMat, finite-difference Hessian to precondition DFT's steps, 3 runs (71 atoms): 33 to 55 s each on 4 vCPUs, summing to 2.0 min.", "r²SCAN+U single point, 2 runs (71 atoms, 90 k-points, spin-polarised): 11 to 18 min each on 16 vCPUs (AMD EPYC).", "r²SCAN+U single point, 10 runs (71 atoms, 90 k-points, spin-polarised): 6.6 to 18 min each on 32 vCPUs, summing to 1.7 h.", "Together these used 62 vCPU-hours."]}}